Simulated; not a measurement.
{"formula": "CoTi3Se6", "space_group": "R-3", "property": "Bader charges", "method": {"name": "r²SCAN, with Bader's analysis of the density", "program": "our DFT code", "known_error": "In our tests on over 100 crystals, our DFT code's and VASP's mean charges of an element differed by 0.01 e in the median, and by about 0.3 e at most, in perchlorates, where our DFT code's match a calculation with all the electrons."}, "notes": ["A Bader charge is not an oxidation state: in a salt it's usually smaller, and in an alloy it also counts how the atoms share the space.", "Our own script averages the atoms' charges, and gives any maximum of the density on a bond between two like atoms of a non-metal or metalloid to those atoms.", "Electrons between the atoms, as in an electride, count as an atom's unless the density has a maximum there.", "The remaining notes are on the crystal's structure and ground state.", "Without a U, r²SCAN can turn an insulating sulfide or selenide with moments into a metal, as r²SCAN did GaV₄S₈ in our tests, though most such metals had no gap in HSE06 either.", "r²SCAN can give a metal moments that are too large, or that the real one lacks, and can choose the wrong order.", "r²SCAN puts the magnetic metals Cr, Fe and Co too low in energy beside many of their compounds, so this crystal's energy above the hull may be too high."], "structure": {"cell": {"a": 6.197, "c": 17.945}, "sites": [["Co", "3a", 0, 0, 0], ["Ti", "3b", 0, 0, 0.5], ["Ti", "6c", 0, 0, 0.1657], ["Se", "18f", 0.0016, 0.333, 0.4149]], "relaxed_in": "r²SCAN", "starting_structure": "a calculated one from the Open Quantum Materials Database"}, "values": {"mean_charges_e": {"Co": 0.65, "Ti": 1.66, "Se": -0.94}, "mean_basin_volumes_Å3": {"Co": 11.6, "Ti": 9.7, "Se": 26.4}}, "ground_state": {"method": "r²SCAN", "program": "our DFT code", "energy_above_hull_meV_per_atom": 6, "magnetic_order": "antiferromagnetic"}, "run_times": {"this_property": ["Our DFT code, r²SCAN single point with Bader charges (20 atoms, 256 k-points, spin-polarised): 2.2 min on 16 vCPUs (AMD EPYC)."]}}